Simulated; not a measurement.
{"subject": "A step of wet etching: the Si–Si bond of SiH₂(OH)–SiH₂SiH₃, attacked in water by F⁻, with 3 further water molecules", "context": "The cluster is a free molecule that stands for one site of silicon, with no lattice to hold it. The etchant is met in ammonium fluoride and buffered HF. Clusters and etchants are crossed systematically, so this needn't be a workable etch, and one step's rate isn't a film's etch rate.", "cluster_smiles": "O[SiH2:1][SiH2:2][SiH3]", "etchant_smiles": "[F-:3]", "numbered_atoms": "1 is the centre, 2 leaves it, and 3 or an atom like it attacks. Protons on N, O, S and halogens are free to move, so the names are of the starting forms.", "total_charge": -1, "method": {"search": "A learned potential (OrbMol-v2), with a correction for the solvent that we fitted to DFT, searched at random for the complexes, intermediates and saddles, with protons passing directly or by way of the other molecules. It kept only paths on which the named etchant breaks the named bond, though a water may bind the centre too, and which leave the cluster's other bonds whole. So an attack by another of the molecules, on another bond or on a capping group may be faster. Most of that search ran on a quicker network that we taught to copy the potential, which then refined the lowest. All structures are closed shells, so no path by way of radicals, or of the solid's own electrons and holes, was searched.", "structures_and_vibrations": "B3LYP-D4 in PySCF, in a C-PCM continuum of water with SMD's radii (but at least 2 Å for metals), then converged the lowest candidates, followed each saddle downhill to both its ends by relaxations in short steps, and gave the vibrations, by differences of its forces. Its basis is def2-SVP on H to F, and def2-TZVP on heavier atoms without the main groups' f functions, with diffuse functions on N, chalcogens and halogens. Every structure, vibration and energy here is from DFT or beyond. ", "energies": "Final energies are single points by PySCF, in the def2-TZVPD basis with density fitting, in SMD's continuum of water at 25 °C, with SMD18's radii for Br and I and at least 2 Å for each metal. Elements past Kr have def2's scalar-relativistic core potentials, and there is no other relativity, no spin–orbit coupling and no counterpoise correction. The second continuum is C-PCM, with 1.2 times the van der Waals radii (1.32 Å for H, and at least 2.4 Å for metals) and no surface tensions. The values in a vacuum are on the same structures. There most ions with two or more negative charges don't bind their last electrons, which only the basis holds in. CCSD(T) is a composite estimate of its basis limit in a vacuum, with ωB97M-V's solvation energy added: Hartree–Fock in quadruple zeta, MP2's correlation extrapolated from triple and quadruple zeta (both by PySCF), and Psi4's DLPNO-CCSD(T) less its local MP2 in triple zeta, with its normal cut-offs, but for a tight one on pairs and looser ones on triples. The bases are jun-cc-pV(n+d)Z for H, B to F and Al to Cl, cc-pwCVnZ for the d block, and aug-cc-pwCVnZ less its highest diffuse shell for the heavier p block, with core potentials from Cu on. The d block's outer cores and the heavier p block's d shells are correlated, and other cores are frozen. On 14 small reactions of ours, the local approximation was 0.014 eV (0.6% of their mean size) from canonical CCSD(T) on average, and at most 0.04 eV (3%), and bound every complex a little too weakly.", "charges_and_bond_orders": "Charges, Wiberg's bond orders (both in intrinsic atomic orbitals) and frontier levels are ωB97M-V's in SMD. Atoms are numbered by their lines in that point's own structure, and angles are in degrees.", "free_energies": "A free energy adds to each method's energy the zero-point and thermal terms of a rigid rotor and harmonic oscillator, with Grimme's free-rotor entropy for soft modes, at 1 mol/L. Each state is the lowest arrangement that was found for it, with no symmetry number or entropy of conformers, so values are for one bond. Changes of conformer and of hydrogen bonds, the moves of protons away from an intermediate's centre or within the reactants' and products' complexes, and a metal's uptake of water are all taken to be fast.", "barriers_and_rates": "The barrier is the largest rise in free energy along the path, from the separate reactants, their complex, or any intermediate that is reached before that rise's top. B3LYP-D4, with estimated thermal terms, judges which minima off the path are so reached. But where such a minimum seemed deep enough to raise the barrier, and its way in lay within about 30 kJ/mol of that top, ωB97M-V at 25 °C settles it for all methods. Every method's barrier is along the path that is lowest by ωB97M-V, which needn't be its own lowest. Rates are Eyring's, with no tunnelling or recrossing. The continuum is that of pure water at 25 °C at every temperature, which is a rough stand-in for a hot or concentrated bath, and its own entropy is counted in the energy. Bringing molecules together costs a gas's entropy here, so a barrier from the separate reactants probably grows too fast with temperature, by roughly 15 kJ/mol in 100 K, and these rates give no reliable activation energy."}, "known_errors": "These calculations missed their check against measurements, in every method. On 31 measured rates of molecules in water, ωB97M-V's barriers are 13 kJ/mol (17%) off on average, which is over a hundredfold in rate. It orders 49 of 53 clearly different pairs of molecules' rates rightly, but its differences are about as far off as the measured ones are large. Against 19 etch rates of Si, Ge and their compounds, each taken as one site's barrier, it's 27 kJ/mol (30%) off, and orders only 16 of 21 clear pairs rightly, so it doesn't predict selectivities. Its 22 activation energies are 30 kJ/mol (51%) too low on average. No molecule tested an oxidation, fluoride's attack on Si, or any bond of Si or Ge but Si–O, and nothing tested HfO₂, ZrO₂, a low-k film or any III–V compound but AlN. For Si–Si and Si–H bonds, ωB97M-V's barriers are 4 kJ/mol (5%) off on average against five etch rates of silicon, in baths with no oxidant. In our own tests, three new searches in place of the one, with an earlier and less thorough way of following them up, moved 102 barriers by 4 kJ/mol (6%) on average, 13 of them by over 10, and by at most 26. Converging and vibrating the structures again in a triple-zeta basis on every atom moved 21 smaller cases' barriers by 1.2 kJ/mol (1.4%) on average, and by at most 4. The forces leave out the grid's response. Adding it, on a finer grid, moved 34 structures' free energies by 0.3 kJ/mol on average (0.4% of a typical barrier), and by at most 3.", "separate_reactants": {"about": "The zero of every level is the cluster alone at 1 mol/L, and the etchant together with its waters at 1 mol/L, each in the continuum.", "cluster": {"centre": "Si2", "centre's_charge": 0.89, "centre's_neighbours": [{"atoms": "Si2–Si3", "group": "SiH₂(Si), which leaves", "length_ang": 2.351, "bond_order": 0.96, "charge": 0.15}, {"atoms": "Si2–O1", "group": "OH", "length_ang": 1.669, "bond_order": 0.74, "charge": -0.91, "hydrogen_bonds_accepted": 0, "angle_from_the_leaving_atom": 111}, {"atoms": "Si2–H6", "group": "H", "length_ang": 1.483, "bond_order": 0.93, "charge": -0.15, "angle_from_the_leaving_atom": 112}, {"atoms": "Si2–H7", "group": "H", "length_ang": 1.489, "bond_order": 0.9, "charge": -0.18, "angle_from_the_leaving_atom": 109}], "highest_filled_eV": -9.56, "lowest_empty_eV": 0.748}, "etchant_with_its_waters": {"molecules": "F⁻ + 3 H₂O", "highest_filled_eV": -11.043, "imaginary_modes_counted_as_real_per_cm": ["44i"]}}, "mechanism": "associative: the centre takes a new group, and the bond breaks afterwards", "lowest_path_found": [{"point": "the reactants' complex", "molecules": "Si₃H₈O + F⁻ + 3 H₂O", "free_energy_at_25_C_kJ_per_mol": {"ωB97M-V": 19.7, "PBE0-D3(BJ)": 16.1, "r²SCAN-D4": 13.9, "LC-ωPBE-D3(BJ)": 22.7, "CCSD(T)": 21.3, "ωB97M-V in C-PCM": 20.2}, "energy_without_thermal_terms_by_ωB97M-V_kJ_per_mol": -46.2, "centre": "Si2", "centre's_charge": 0.88, "centre's_neighbours": [{"atoms": "Si2–Si3", "group": "SiH₂(Si), which leaves", "length_ang": 2.354, "bond_order": 0.95, "charge": 0.14}, {"atoms": "Si2–O1", "group": "OH", "length_ang": 1.652, "bond_order": 0.77, "charge": -0.93, "hydrogen_bonds_accepted": 1, "angle_from_the_leaving_atom": 113}, {"atoms": "Si2–H10", "group": "H", "length_ang": 1.486, "bond_order": 0.92, "charge": -0.16, "angle_from_the_leaving_atom": 109}, {"atoms": "Si2–H11", "group": "H", "length_ang": 1.491, "bond_order": 0.9, "charge": -0.17, "angle_from_the_leaving_atom": 110}], "imaginary_modes_counted_as_real_per_cm": ["9i"]}, {"point": "saddle 1", "what": "Between the two ends of its descents, Si2–F5 forms.", "unstable_mode_per_cm": "66i", "that_mode_mostly_changes": ["Si2–F5"], "free_energy_at_25_C_kJ_per_mol": {"ωB97M-V": 45.1, "PBE0-D3(BJ)": 52.3, "r²SCAN-D4": 42.4, "LC-ωPBE-D3(BJ)": 56.0, "CCSD(T)": 53.1, "ωB97M-V in C-PCM": 41.3}, "energy_without_thermal_terms_by_ωB97M-V_kJ_per_mol": -26.0, "centre": "Si2", "centre's_charge": 0.9, "centre's_neighbours": [{"atoms": "Si2–Si3", "group": "SiH₂(Si), which leaves", "length_ang": 2.344, "bond_order": 0.94, "charge": 0.15}, {"atoms": "Si2–O1", "group": "OH", "length_ang": 1.667, "bond_order": 0.75, "charge": -0.92, "hydrogen_bonds_accepted": 0, "angle_from_the_leaving_atom": 116}, {"atoms": "Si2–F5", "group": "F", "length_ang": 2.381, "bond_order": 0.13, "charge": -0.69, "hydrogen_bonds_accepted": 2, "angle_from_the_leaving_atom": 80}, {"atoms": "Si2–H10", "group": "H", "length_ang": 1.484, "bond_order": 0.89, "charge": -0.18, "angle_from_the_leaving_atom": 118}, {"atoms": "Si2–H11", "group": "H", "length_ang": 1.509, "bond_order": 0.85, "charge": -0.23, "angle_from_the_leaving_atom": 100}]}, {"point": "intermediate 1", "what": "an adduct", "molecules": "Si₃H₈OF⁻ + 3 H₂O", "free_energy_at_25_C_kJ_per_mol": {"ωB97M-V": 31.4, "PBE0-D3(BJ)": 35.3, "r²SCAN-D4": 32.1, "LC-ωPBE-D3(BJ)": 39.9, "CCSD(T)": 37.5, "ωB97M-V in C-PCM": 24.3}, "energy_without_thermal_terms_by_ωB97M-V_kJ_per_mol": -42.5, "centre": "Si2", "centre's_charge": 0.95, "centre's_neighbours": [{"atoms": "Si2–Si3", "group": "SiH₂(Si), which leaves", "length_ang": 2.362, "bond_order": 0.92, "charge": 0.12}, {"atoms": "Si2–O1", "group": "OH", "length_ang": 1.843, "bond_order": 0.48, "charge": -0.87, "hydrogen_bonds_accepted": 2, "angle_from_the_leaving_atom": 93}, {"atoms": "Si2–F5", "group": "F", "length_ang": 1.794, "bond_order": 0.4, "charge": -0.7, "hydrogen_bonds_accepted": 0, "angle_from_the_leaving_atom": 88}, {"atoms": "Si2–H10", "group": "H", "length_ang": 1.493, "bond_order": 0.89, "charge": -0.2, "angle_from_the_leaving_atom": 120}, {"atoms": "Si2–H11", "group": "H", "length_ang": 1.489, "bond_order": 0.89, "charge": -0.2, "angle_from_the_leaving_atom": 120}]}, {"point": "saddle 2", "what": "Between the two ends of its descents, Si2–Si3 breaks.", "unstable_mode_per_cm": "144i", "that_mode_mostly_changes": ["Si2–Si3"], "free_energy_at_25_C_kJ_per_mol": {"ωB97M-V": 45.2, "PBE0-D3(BJ)": 50.6, "r²SCAN-D4": 45.9, "LC-ωPBE-D3(BJ)": 71.3, "CCSD(T)": 53.5, "ωB97M-V in C-PCM": 34.8}, "energy_without_thermal_terms_by_ωB97M-V_kJ_per_mol": -24.1, "centre": "Si2", "centre's_charge": 1.31, "centre's_neighbours": [{"atoms": "Si2–Si3", "group": "SiH₂(Si), which leaves", "length_ang": 3.006, "bond_order": 0.34, "charge": -0.29}, {"atoms": "Si2–O1", "group": "OH", "length_ang": 1.654, "bond_order": 0.74, "charge": -0.9, "hydrogen_bonds_accepted": 1, "angle_from_the_leaving_atom": 95}, {"atoms": "Si2–F5", "group": "F", "length_ang": 1.67, "bond_order": 0.52, "charge": -0.64, "hydrogen_bonds_accepted": 0, "angle_from_the_leaving_atom": 167}, {"atoms": "Si2–H10", "group": "H", "length_ang": 1.475, "bond_order": 0.85, "charge": -0.21, "angle_from_the_leaving_atom": 70}, {"atoms": "Si2–H11", "group": "H", "length_ang": 1.473, "bond_order": 0.86, "charge": -0.2, "angle_from_the_leaving_atom": 80}]}, {"point": "intermediate 2", "what": "an intermediate with the bond broken and a new group on the centre", "molecules": "SiH₃OF + Si₂H₅⁻ + 3 H₂O", "free_energy_at_25_C_kJ_per_mol": {"ωB97M-V": 30.5, "PBE0-D3(BJ)": 39.2, "r²SCAN-D4": 32.5, "LC-ωPBE-D3(BJ)": 60.3, "CCSD(T)": 39.1, "ωB97M-V in C-PCM": 21.3}, "energy_without_thermal_terms_by_ωB97M-V_kJ_per_mol": -36.3, "centre": "Si2", "centre's_charge": 1.44, "centre's_neighbours": [{"atoms": "Si2–Si3", "group": "SiH₂(Si), which leaves", "length_ang": 4.37, "bond_order": 0, "charge": -0.37}, {"atoms": "Si2–O1", "group": "OH", "length_ang": 1.626, "bond_order": 0.81, "charge": -0.91, "hydrogen_bonds_accepted": 1, "angle_from_the_leaving_atom": 74}, {"atoms": "Si2–F5", "group": "F", "length_ang": 1.632, "bond_order": 0.6, "charge": -0.6, "hydrogen_bonds_accepted": 0, "angle_from_the_leaving_atom": 136}, {"atoms": "Si2–H10", "group": "H", "length_ang": 1.472, "bond_order": 0.89, "charge": -0.19, "angle_from_the_leaving_atom": 115}, {"atoms": "Si2–H11", "group": "H", "length_ang": 1.474, "bond_order": 0.88, "charge": -0.2, "angle_from_the_leaving_atom": 42}], "imaginary_modes_counted_as_real_per_cm": ["26i"]}, {"point": "saddle 3", "what": "Between the two ends of its descents, H9 moves from O1 to Si3.", "unstable_mode_per_cm": "542i", "that_mode_mostly_changes": ["Si3–H9", "O1–H9"], "free_energy_at_25_C_kJ_per_mol": {"ωB97M-V": 31.6, "PBE0-D3(BJ)": 35.6, "r²SCAN-D4": 23.8, "LC-ωPBE-D3(BJ)": 56.3, "CCSD(T)": 37.0, "ωB97M-V in C-PCM": 25.3}, "energy_without_thermal_terms_by_ωB97M-V_kJ_per_mol": -23.8, "centre": "Si2", "centre's_charge": 1.43, "centre's_neighbours": [{"atoms": "Si2–Si3", "group": "SiH₂(Si), which leaves", "length_ang": 4.157, "bond_order": 0, "charge": -0.19}, {"atoms": "Si2–O1", "group": "OH", "length_ang": 1.62, "bond_order": 0.83, "charge": -0.93, "hydrogen_bonds_accepted": 2, "angle_from_the_leaving_atom": 39}, {"atoms": "Si2–F5", "group": "F", "length_ang": 1.634, "bond_order": 0.59, "charge": -0.6, "hydrogen_bonds_accepted": 0, "angle_from_the_leaving_atom": 103}, {"atoms": "Si2–H10", "group": "H", "length_ang": 1.478, "bond_order": 0.87, "charge": -0.21, "angle_from_the_leaving_atom": 77}, {"atoms": "Si2–H11", "group": "H", "length_ang": 1.476, "bond_order": 0.89, "charge": -0.2, "angle_from_the_leaving_atom": 145}], "other_changing_bonds": [{"atoms": "O1–H9", "length_ang": 1.144, "bond_order": 0.48}, {"atoms": "Si3–H9", "length_ang": 1.939, "bond_order": 0.42}]}, {"point": "the products' complex", "molecules": "SiH₂OF⁻ + Si₂H₆ + 3 H₂O", "free_energy_at_25_C_kJ_per_mol": {"ωB97M-V": -63.8, "PBE0-D3(BJ)": -43.6, "r²SCAN-D4": -60.0, "LC-ωPBE-D3(BJ)": -45.5, "CCSD(T)": -59.3, "ωB97M-V in C-PCM": -67.5}, "energy_without_thermal_terms_by_ωB97M-V_kJ_per_mol": -126.6, "centre": "Si2", "centre's_charge": 1.4, "centre's_neighbours": [{"atoms": "Si2–Si3", "group": "SiH₃(Si), which leaves", "length_ang": 4.267, "bond_order": 0, "charge": 0.38}, {"atoms": "Si2–O1", "group": "O", "length_ang": 1.582, "bond_order": 1.0, "charge": -1.07, "hydrogen_bonds_accepted": 2}, {"atoms": "Si2–F5", "group": "F", "length_ang": 1.65, "bond_order": 0.57, "charge": -0.62, "hydrogen_bonds_accepted": 0}, {"atoms": "Si2–H10", "group": "H", "length_ang": 1.488, "bond_order": 0.85, "charge": -0.24}, {"atoms": "Si2–H11", "group": "H", "length_ang": 1.489, "bond_order": 0.83, "charge": -0.25}]}], "barrier": {"at_25_C_kJ_per_mol": {"ωB97M-V": 45.2, "PBE0-D3(BJ)": 52.3, "r²SCAN-D4": 45.9, "LC-ωPBE-D3(BJ)": 71.3, "CCSD(T)": 53.5, "ωB97M-V in C-PCM": 41.3}, "range_over_the_methods_kJ_per_mol": 30.0, "that_range_as_percent_of_ωB97M-V's_barrier": 66, "by_ωB97M-V_it_runs": "from the separate reactants to saddle 2", "its_parts_by_ωB97M-V_kJ_per_mol": {"energy_in_a_vacuum": -118.1, "the_continuum": 93.9, "zero_point_energy": 11.5, "thermal_enthalpy": -3.6, "minus_T_times_entropy": 61.5}, "the_same_rise_by_the_structures'_B3LYP-D4_kJ_per_mol": 72.1}, "rates": [{"celsius": 25, "barrier_by_ωB97M-V_kJ_per_mol": 45.2, "log10_of_the_rate_per_second_with_1_mol_per_L_of_etchant": {"ωB97M-V": 4.9, "PBE0-D3(BJ)": 3.6, "r²SCAN-D4": 4.8, "LC-ωPBE-D3(BJ)": 0.3, "CCSD(T)": 3.4, "ωB97M-V in C-PCM": 5.5}, "log10_of_the_dilute_rate_constant_from_the_separate_reactants_by_ωB97M-V_L_per_mol_s": 4.9}, {"celsius": 80, "barrier_by_ωB97M-V_kJ_per_mol": 56.3, "log10_of_the_rate_per_second_with_1_mol_per_L_of_etchant": {"ωB97M-V": 4.5, "PBE0-D3(BJ)": 3.5, "r²SCAN-D4": 4.5, "LC-ωPBE-D3(BJ)": 0.7, "CCSD(T)": 3.3, "ωB97M-V in C-PCM": 5.1}}], "net_reaction": {"about": "That bond's reaction with the neutral reagent, between separate molecules in the continuum with no explicit water, each at 1 mol/L but for water, which is pure. Against eight measured equilibria, ωB97M-V's net reactions are 28 kJ/mol (109%) too favourable for the four in which HF replaces a borate's OH, and 6 (47%) off on average for the rest. Against the NBS tables (Wagman et al., J. Phys. Chem. Ref. Data 11, Suppl. 2, 1982), ωB97M-V in SMD hydrates a lone HF 14 kJ/mol (43%) too weakly, and a water 4 kJ/mol (16%) too strongly, which by itself makes the side with HF too high.", "smiles": "F + O[SiH2][SiH2][SiH3] >> O[SiH2]F + [SiH3][SiH3]", "free_energy_at_25_C_kJ_per_mol": {"ωB97M-V": -149.0, "PBE0-D3(BJ)": -125.5, "r²SCAN-D4": -142.7, "LC-ωPBE-D3(BJ)": -133.1, "CCSD(T)": -144.2, "ωB97M-V in C-PCM": -150.9}, "energy_without_thermal_terms_by_ωB97M-V_kJ_per_mol": -141.8}, "starts_in_the_search": 9031, "series": ["SiH₂(OH) bound to a larger piece of Si or SiGe, in which what changes is the group that leaves", "SiH₂(OH)–SiH₂SiH₃ with each etchant"], "structures_ang": {"the separate cluster": ["O -0.859 -1.556 -1.752", "Si -1.273 -1.316 -0.153", "Si 0.473 -0.283 1.036", "Si 1.061 1.743 0.005", "H -0.569 -0.792 -2.273", "H -1.575 -2.674 0.361", "H -2.504 -0.485 -0.049", "H 0.031 -0.023 2.435", "H 1.660 -1.181 1.081", "H -0.101 2.670 0.006", "H 1.463 1.496 -1.406", "H 2.194 2.401 0.709"], "the reactants' complex": ["O 1.706 0.908 -0.411", "Si 2.077 0.155 1.013", "Si 0.275 -1.095 1.868", "Si -1.736 0.115 1.816", "F 0.471 -0.355 -2.172", "O -0.279 2.918 -0.581", "O 0.627 -2.944 -1.905", "O -1.619 1.176 -2.362", "H 1.230 0.373 -1.139", "H 2.428 1.227 1.981", "H 3.270 -0.726 0.859", "H 0.093 -2.362 1.105", "H 0.583 -1.467 3.279", "H -2.210 0.278 0.418", "H -1.548 1.462 2.414", "H -2.795 -0.592 2.586", "H 0.475 2.311 -0.426", "H -0.843 2.404 -1.201", "H 0.555 -1.955 -1.994", "H 0.422 -3.120 -0.975", "H -0.852 0.539 -2.310", "H -2.331 0.748 -1.863"], "saddle 1": ["O 0.273 0.438 1.706", "Si 1.210 1.374 0.693", "Si 0.176 2.145 -1.265", "Si -2.136 2.211 -0.848", "F 1.274 -0.623 -0.602", "O 1.958 -2.723 0.684", "O -0.986 -1.661 -1.374", "O -0.619 -2.262 1.482", "H 0.030 -0.475 1.446", "H 2.655 1.044 0.626", "H 1.208 2.637 1.518", "H 0.435 1.389 -2.518", "H 0.587 3.560 -1.519", "H -2.408 3.112 0.306", "H -2.908 2.727 -2.013", "H -2.673 0.868 -0.508", "H 2.097 -3.437 0.045", "H 1.769 -1.904 0.133", "H -0.119 -1.229 -1.145", "H -1.272 -2.009 -0.512", "H 0.283 -2.617 1.290", "H -0.834 -2.565 2.376"], "intermediate 1": ["O -0.127 -1.002 1.046", "Si -0.765 -1.581 -0.583", "Si -2.516 0.004 -0.607", "Si -1.853 1.850 -1.899", "F -1.291 -2.109 -2.216", "O 3.616 0.507 1.036", "O 1.034 1.409 1.056", "O 2.368 -1.987 1.645", "H -0.754 -1.101 1.778", "H -1.006 -2.961 -0.067", "H 0.564 -1.223 -1.151", "H -3.777 -0.510 -1.220", "H -2.880 0.527 0.744", "H -1.552 1.431 -3.296", "H -0.610 2.458 -1.345", "H -2.878 2.930 -1.966", "H 2.715 0.922 1.028", "H 4.070 0.909 1.792", "H 0.553 0.533 1.047", "H 0.739 1.868 0.255", "H 2.906 -1.188 1.465", "H 1.444 -1.685 1.458"], "saddle 2": ["O -1.188 1.137 -0.699", "Si -1.260 0.981 0.945", "Si 1.413 -0.371 1.201", "Si 1.478 0.006 3.528", "F -2.824 1.536 1.125", "O 0.135 -1.190 -3.525", "O -2.300 -0.843 -2.286", "O 1.130 0.911 -2.056", "H 0.881 0.120 -2.596", "H -1.440 -0.373 1.502", "H -0.543 1.987 1.748", "H 2.915 -0.319 0.946", "H 1.238 -1.881 1.207", "H 2.051 1.353 3.845", "H 0.102 0.033 4.122", "H 2.239 -0.947 4.401", "H 0.484 -2.058 -3.275", "H -0.770 -1.151 -3.128", "H -2.019 -0.094 -1.710", "H -2.988 -0.475 -2.862", "H -0.310 1.090 -1.165", "H 1.577 0.547 -1.268"], "intermediate 2": ["O 0.213 -1.449 1.167", "Si 0.214 -0.654 2.585", "Si 1.337 2.309 -0.423", "Si -1.002 2.122 -0.122", "F 0.995 -1.560 3.696", "O 0.090 -1.559 -2.696", "O 1.933 -0.963 -0.710", "O -1.807 -1.800 -0.702", "H 0.936 -1.279 0.469", "H -1.168 -0.542 3.080", "H 0.960 0.616 2.530", "H 1.272 3.405 -1.485", "H 1.585 3.225 0.773", "H -1.840 3.357 0.055", "H -1.360 1.288 1.072", "H -1.662 1.406 -1.264", "H 0.197 -2.419 -3.130", "H -0.651 -1.685 -2.052", "H 1.923 0.037 -0.685", "H 1.371 -1.190 -1.491", "H -2.359 -1.003 -0.710", "H -1.179 -1.663 0.044"], "saddle 3": ["O 1.643 0.217 -0.156", "Si 3.167 -0.107 -0.598", "Si -0.712 -0.262 -2.082", "Si -2.658 -0.822 -0.875", "F 3.514 -1.672 -0.284", "O -1.396 1.074 2.426", "O 0.609 2.551 1.063", "O 0.293 -1.039 1.919", "H 0.805 0.053 -0.918", "H 3.372 0.048 -2.054", "H 4.127 0.675 0.206", "H -1.254 0.832 -2.979", "H -0.671 -1.416 -3.064", "H -2.427 -2.002 0.016", "H -3.070 0.283 0.049", "H -3.899 -1.154 -1.644", "H -0.863 0.255 2.272", "H -2.150 0.989 1.822", "H -0.131 2.138 1.558", "H 1.040 1.788 0.624", "H 0.819 -0.637 1.189", "H -0.160 -1.792 1.510"], "the products' complex": ["O 1.021 -1.060 0.646", "Si 2.208 -0.134 1.129", "Si -0.788 1.494 -1.436", "Si -0.401 2.740 0.513", "F 3.653 -0.931 1.087", "O -1.993 -2.799 -0.689", "O -1.401 -1.283 1.614", "O 0.610 -2.278 -1.634", "H -1.377 2.387 -2.471", "H 2.106 0.300 2.549", "H 2.466 1.050 0.263", "H 0.470 0.923 -1.978", "H -1.747 0.392 -1.173", "H -1.642 3.465 0.896", "H -0.005 1.872 1.650", "H 0.675 3.742 0.286", "H -1.122 -2.665 -1.125", "H -1.904 -2.279 0.141", "H 0.822 -1.771 -0.787", "H -1.814 -0.408 1.572", "H 0.620 -1.611 -2.336", "H -0.458 -1.144 1.285"]}, "run_times": ["search by a learned potential (OrbMol-v2) plus a model of solvation, 3 runs (10 to 22 atoms): 85 to 956 s each on 16 vCPUs (AMD EPYC, Intel Xeon).", "convergence of saddles, with the descents to their ends, by B3LYP-D4 in C-PCM water, in PySCF, 3 runs (22 atoms): 318 to 780 s each on 8 vCPUs (AMD EPYC).", "relaxation of the lowest candidates by B3LYP-D4 in C-PCM water, in PySCF, 4 runs (22 atoms): 300 to 482 s each on 8 vCPUs (AMD EPYC, Intel Xeon).", "vibrations by B3LYP-D4 in C-PCM water, in PySCF, 7 runs (22 atoms): 351 to 457 s each on 16 vCPUs (AMD EPYC, Intel Xeon).", "relaxation of the lowest candidates by B3LYP-D4 in C-PCM water, in PySCF, 5 runs (2 to 12 atoms): 12 to 149 s each on 4 vCPUs (AMD EPYC, Intel Xeon).", "vibrations by B3LYP-D4 in C-PCM water, in PySCF, 5 runs (2 to 12 atoms): 7 to 200 s each on 4 vCPUs (AMD EPYC, Intel Xeon).", "search by a learned potential (OrbMol-v2) plus a model of solvation, 3 runs (2 to 8 atoms): 11 to 99 s each on 4 vCPUs (AMD EPYC).", "def2-TZVPD single points in PySCF, in four functionals in SMD water, and in ωB97M-V also in C-PCM and a vacuum, 12 runs (2 to 22 atoms): 11 to 478 s each on 4 vCPUs (AMD EPYC, Intel Xeon)."]}